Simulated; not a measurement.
{"material": "amorphous Sb₄₇Se₂₉Te₂₄", "nominal_atomic_percent": {"Sb": 47.0, "Se": 29.0, "Te": 24.0}, "how_its_cells_were_made": "A learned potential (a NEP) cooled 6 melts of about 100 atoms (starting temperature 1200 K) at 0.7 to 2.1 K/ps, under 0.3 GPa, and another, PET-MAD, annealed them. VASP, in r²SCAN+rVV10 without spin, then relaxed each glass's atoms and volume at 0 K. The melts were cooled under a load, which was chosen to bring six trial glasses near their measured densities. So fast a quench leaves more disorder than a real glass has, and the composition may really crystallise or unmix.", "cell": "Number 5 of 6. One cell's values scatter about the glass's.", "atoms_in_the_cell": {"Sb": 46, "Se": 29, "Te": 24}, "structure": {"method": "A learned potential's quench, last relaxed in r²SCAN+rVV10 by our DFT code.", "cubic_cell_side_angstrom": 14.824, "positions_angstrom": {"Sb": [[1.41, 12.09, 7.03], [14.11, 7.47, 5.14], [3.54, 1.62, 10.85], [5.92, 8.21, 14.33], [5.87, 2.67, 1.93], [9.83, 2.15, 3.16], [1.43, 11.83, 11.86], [13.12, 12.55, 8.71], [10.39, 10.07, 10.56], [8.01, 9.54, 3.75], [2.95, 14.75, 0.9], [2.89, 8.18, 3.25], [14.47, 3.54, 9.57], [3.8, 4.42, 3.23], [13.28, 9.99, 10.98], [8.15, 14.63, 3.63], [0.47, 0.05, 4.09], [5.46, 13.62, 7.55], [2.74, 5.64, 12.7], [5.98, 13.44, 11.13], [14.26, 1.16, 11.27], [3.87, 12.29, 3.93], [10.31, 13.33, 0.63], [11.18, 8.88, 6.93], [10.19, 2.59, 11.07], [14.56, 3.72, 5.42], [5.74, 2.65, 12.51], [12.0, 7.94, 3.2], [9.92, 6.03, 3.9], [13.34, 10.11, 13.85], [14.05, 7.29, 10.3], [13.22, 3.43, 0.91], [1.84, 8.09, 11.33], [7.82, 3.65, 5.05], [9.3, 2.69, 0.31], [11.81, 0.6, 6.24], [7.97, 5.6, 9.47], [8.43, 1.78, 8.8], [0.38, 6.98, 0.52], [13.97, 14.26, 0.45], [6.0, 5.47, 6.4], [4.93, 9.6, 7.02], [9.74, 9.45, 0.32], [4.85, 10.1, 12.32], [12.32, 5.95, 12.23], [6.24, 7.91, 10.18]], "Se": [[5.33, 6.24, 12.65], [14.64, 2.04, 7.44], [12.51, 7.62, 14.36], [12.25, 1.31, 3.57], [12.52, 12.64, 1.85], [13.77, 9.32, 6.94], [8.33, 8.32, 13.26], [10.55, 11.56, 13.56], [10.98, 4.68, 0.5], [3.14, 6.64, 1.13], [1.72, 1.38, 12.66], [6.38, 3.32, 9.22], [7.38, 4.46, 0.86], [7.25, 9.43, 8.24], [4.2, 2.4, 14.72], [12.78, 5.43, 6.24], [2.26, 10.3, 5.43], [6.15, 12.09, 5.59], [10.53, 11.14, 8.12], [5.45, 6.35, 4.0], [5.05, 14.08, 2.18], [11.89, 4.14, 9.73], [14.16, 5.39, 2.39], [7.99, 10.97, 1.46], [7.54, 13.23, 9.01], [14.13, 12.9, 13.0], [7.08, 11.36, 12.17], [8.43, 7.46, 2.23], [1.17, 9.39, 13.58]], "Te": [[3.81, 3.34, 5.96], [9.63, 13.65, 5.75], [8.52, 7.24, 6.06], [3.93, 7.34, 8.62], [14.39, 4.19, 13.2], [11.54, 14.7, 9.4], [9.93, 3.32, 6.91], [1.67, 2.04, 2.42], [6.37, 1.25, 5.42], [0.33, 9.21, 2.29], [3.0, 4.33, 10.2], [13.4, 12.91, 5.86], [4.65, 10.09, 2.25], [11.63, 0.54, 13.95], [3.87, 11.49, 8.89], [7.56, 0.47, 12.59], [10.82, 10.3, 4.28], [8.71, 4.75, 12.05], [1.87, 5.43, 6.17], [1.18, 12.71, 2.38], [2.57, 14.49, 6.0], [10.52, 7.43, 9.71], [0.82, 14.01, 9.73], [3.6, 12.45, 13.58]]}}, "density": {"method": "The volume that VASP's r²SCAN+rVV10 gave after the learned potential's quench.", "known_error": "It was about 4% under the measured density in 32 chalcogenide glasses and films.", "g_per_cm3": 5.58}, "thermal_conductivity": {"method": "Calculated by the harmonic theory of Allen and Feldman, in r²SCAN+rVV10 without spin, by our plane-wave PAW DFT code. That relaxed the cell's atoms again at its volume, to 0.003 eV/Å, and found its force constants by perturbation theory, at 300 eV and Γ. They were interpolated to 4×4×4 wavevectors, with the long-ranged forces of the Born charges. A mode's diffusivity sums its couplings to the others by the heat flux, and we gave that sum's delta function a Gaussian's standard deviation of 0.29 meV, which is four spacings of the lower half of the modes. The modes have Bose–Einstein statistics, and the structure is frozen at every temperature. Anharmonicity, the long free paths of sound waves, any electrons' heat and a film's interfaces are left out.", "known_error": "It usually reads low, and it failed its check on changes. For about 35 chalcogenide glasses and films at room temperature, it gave a median of about 0.75 of the measured value, and 0.6 to 1.15 for eight in ten. Most bulk selenides read about 0.7, as did Ge₂Sb₂Te₅, the best-measured film, while one laboratory's films and two Te-rich glasses mostly read high. It followed the changes among bulk Ge–Ga–Se glasses, but among like tellurides it did worse than assuming none. Other temperatures are unchecked, and many such glasses soften or crystallise below 600 K.", "at_300_k_w_per_m_k": 0.162, "along_x_y_and_z_at_300_k_w_per_m_k": [0.176, 0.158, 0.151], "by_temperature_w_per_m_k": {"100 K": 0.15, "150 K": 0.157, "200 K": 0.159, "250 K": 0.161, "300 K": 0.162, "400 K": 0.162, "500 K": 0.163, "600 K": 0.163}}, "dielectric_response": {"method": "Perturbation theory in r²SCAN+rVV10 by our DFT code, on one shifted k-point, with the ions' part from the harmonic modes at Γ. One soft mode can dominate that part in a cell.", "known_error": "These weren't checked against measurements, and defect levels in a quenched cell's gap can inflate them. In 99 chalcogenide cells the electronic constant was a median 6% above that of a method in VASP, and the static one 9%. In this cell, the program warned that the k-points may be too few for this response.", "electronic_dielectric_constant": 15.7, "static_dielectric_constant": 58.2, "mean_born_charges_e": {"Sb": 2.65, "Se": -2.47, "Te": -2.09}}, "notes_on_the_results": {"remarks": ["2 of the 6 melts showed Bragg peaks at first, and ended amorphous only when cooled again, faster."]}, "run_times": ["r²SCAN+rVV10 relaxation, perturbation theory with a field and Allen–Feldman sums in our DFT code (99 atoms): 3,172 s on 16 vCPUs (AMD EPYC)."]}